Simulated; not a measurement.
{"material": "amorphous Ta₆₃Zr₂₆La₁₁ oxide", "family": "optical oxide films and glasses", "design": {"base": "Ta", "second": "La", "second_percent": 11, "third": "Zr", "third_percent": 26, "fourth": null, "fourth_percent": 0}, "nominal_atomic_percent": {"La": 3.37, "O": 69.33, "Ta": 19.33, "Zr": 7.98}, "method": "One cell of this glass, which learned potentials quenched from the melt and DFT then relaxed. One cell's values scatter about the glass's. Springs kept the hot anions from pairing. So fast a quench leaves more disorder than a real glass has, and the composition may really crystallise or unmix. VASP then calculated the cells in r²SCAN+rVV10 at one k-point, without spin. A cell counts as relaxed if no force is over 0.15 eV/Å. A learned potential proposes how the ions follow a strain or a field, and directions in which it slides are pinned. That can leave one cell's modulus a fifth too high. The moduli are Voigt's averages, an upper bound. Neighbours are counted within 1.32 times the cation's usual distance to its three nearest anions, and their means are over the cations. The mean bond length averages each kind of bond's median. The formation energy is from the elements' crystals and molecules, whose runs had their own cutoff and k-meshes, with no correction. The electrons' responses are plain r²SCAN's. The spectrum is of independent electrons on a finer mesh, with the empty bands raised by HSE06's shift. Tauc's line is fitted where α is 30,000 to 200,000 per cm, and no gap is given where it ends well below the cells' lowest transitions. The index is at 633 nm, from ε∞ in a finite field, with that spectrum's dispersion.", "check_against_measurements": {"summary": "Against measurements on dense films and bulk glasses of oxides and oxynitrides, this method's mean error, and its root-mean-square error in a change, were: density 1% low and 5% (45 cases); Young's modulus 18% low and 21% (29 cases); index 1% high and 3% (34 cases); dielectric constant κ 3% low and 37% (76 cases); Tauc gap 13% low and 23% (31 cases, and 1 with no value). Over amorphous materials of all sorts, they were 1% high and 2% for 50 bond lengths, and 1% high and 13% for 53 coordination numbers. No formation energy or thermal conductivity was compared.", "properties": {"density": {"bar": "met", "least_change_taken_as_resolved": "12%"}, "Young's modulus": {"bar": "missed, with an error in a change of 21% (23% among films), against a bar of 11% and 64% for predicting no change", "least_change_taken_as_resolved": "26%"}, "refractive index": {"bar": "missed, with an error in a change of 4.1% among films, against a bar of 3.5% and 19% for predicting no change", "least_change_taken_as_resolved": "7%"}, "dielectric constant κ": {"bar": "missed, with an error in a change of 37% (45% among films), against a bar of 15% and 90% for predicting no change", "least_change_taken_as_resolved": "57%"}, "Tauc gap": {"bar": "missed, with an error in a change of 23%, against a bar of 9% and 39% for predicting no change", "least_change_taken_as_resolved": "26%"}, "mean bond length": {"bar": "missed, with an error in a change of 2.7% among films, against a bar of 2% and 22% for predicting no change", "least_change_taken_as_resolved": "4%"}, "mean coordination number": {"bar": "missed, with an error in a change of 13% (15% among films), against a bar of 10% and 69% for predicting no change", "least_change_taken_as_resolved": "17%"}}}, "atoms_in_the_cell": {"La": 3, "O": 68, "Ta": 19, "Zr": 8}, "density_g_per_cm3": 7.344, "youngs_modulus_gpa": 108.594, "mean_coordination": 6.133, "mean_bond_length_angstrom": 2.096, "formation_energy_ev_per_atom": -3.275, "static_dielectric_constant": 24.024, "refractive_index": 2.161, "tauc_gap_ev": 4.828, "bulk_modulus_gpa": 84.372, "shear_modulus_gpa": 42.239, "electronic_dielectric_constant": 4.491, "hse06_gap_between_levels_at_gamma_ev": 4.476, "failures": [], "structure_from_the_learned_potential": {"cubic_cell_side_angstrom": 11.062, "positions_angstrom": {"La": [[3.824, 9.161, 3.104], [1.028, 3.901, 10.321], [2.244, 1.518, 3.373]], "O": [[4.061, 0.262, 4.041], [5.06, 8.348, 7.851], [8.453, 3.328, 7.844], [6.263, 7.455, 5.749], [10.218, 8.609, 9.895], [6.178, 4.933, 6.877], [5.747, 2.645, 1.836], [10.957, 7.514, 0.99], [9.727, 1.418, 6.191], [2.354, 9.26, 8.971], [10.639, 2.555, 1.31], [2.629, 7.451, 0.593], [7.574, 9.392, 0.678], [1.149, 3.613, 3.488], [9.976, 9.374, 2.28], [6.057, 5.443, 3.353], [3.317, 0.38, 6.832], [6.01, 8.299, 3.028], [9.107, 5.365, 5.961], [10.343, 2.187, 9.776], [10.666, 8.428, 5.151], [7.259, 0.819, 0.113], [3.464, 8.724, 5.306], [8.454, 7.082, 0.454], [9.522, 3.119, 3.931], [0.807, 4.946, 1.221], [1.561, 10.512, 2.597], [2.536, 4.238, 7.685], [3.984, 4.474, 0.156], [2.983, 5.7, 2.789], [1.069, 10.525, 5.258], [8.673, 7.106, 4.049], [6.705, 0.687, 3.825], [0.468, 9.485, 7.422], [1.142, 5.589, 5.543], [3.862, 5.582, 5.42], [8.301, 3.202, 11.003], [3.034, 1.899, 1.148], [9.851, 10.838, 11.006], [9.008, 4.858, 1.853], [8.504, 1.292, 2.216], [9.821, 10.854, 4.37], [7.916, 7.342, 7.836], [1.444, 8.038, 3.21], [10.727, 6.699, 7.301], [1.556, 0.107, 10.571], [5.782, 3.137, 9.126], [2.707, 7.157, 7.399], [5.299, 10.676, 1.481], [7.083, 2.086, 5.847], [4.928, 8.473, 10.643], [6.998, 9.83, 9.043], [10.06, 0.231, 8.193], [9.817, 5.269, 9.926], [4.712, 0.154, 10.077], [10.911, 5.869, 3.415], [6.09, 10.281, 6.277], [1.021, 1.755, 7.568], [7.279, 5.345, 9.426], [2.463, 2.883, 5.507], [6.354, 5.122, 0.661], [3.876, 3.423, 3.561], [2.901, 2.339, 9.337], [8.597, 9.622, 6.567], [1.617, 6.091, 9.47], [4.827, 2.36, 6.876], [4.553, 6.023, 8.976], [10.984, 4.131, 7.913]], "Ta": [[2.81, 2.323, 7.242], [5.463, 4.752, 10.04], [1.349, 5.778, 7.583], [6.825, 7.011, 3.999], [2.601, 4.675, 4.391], [3.149, 1.022, 10.618], [1.33, 6.738, 1.75], [10.519, 4.013, 2.611], [10.229, 10.446, 6.34], [10.301, 6.531, 5.11], [9.39, 8.747, 0.546], [6.564, 3.231, 7.331], [0.266, 9.585, 3.571], [9.168, 1.578, 0.341], [6.517, 1.003, 1.907], [6.908, 8.898, 7.416], [8.361, 5.215, 0.098], [6.062, 9.922, 10.731], [10.248, 2.317, 7.886]], "Zr": [[8.598, 1.443, 4.404], [3.223, 7.651, 9.665], [4.791, 4.462, 2.091], [5.302, 0.753, 5.506], [0.227, 10.156, 9.396], [4.749, 6.572, 6.894], [2.479, 9.58, 6.72], [8.985, 5.629, 8.015]]}}, "structure_relaxed_by_dft": {"cubic_cell_side_angstrom": 10.865, "positions_angstrom": {"La": [[3.743, 8.877, 3.026], [1.366, 3.59, 10.35], [1.885, 1.288, 3.454]], "O": [[3.864, 0.138, 3.897], [5.174, 8.329, 7.773], [8.285, 3.203, 7.743], [6.243, 7.434, 5.537], [10.312, 8.412, 10.078], [6.23, 4.989, 6.672], [5.635, 2.425, 1.717], [10.723, 7.875, 1.661], [9.677, 1.458, 5.975], [2.391, 9.151, 8.894], [10.453, 2.565, 1.287], [2.517, 7.447, 0.759], [7.137, 9.678, 0.851], [1.041, 3.482, 3.424], [9.188, 9.424, 2.475], [5.914, 5.188, 3.345], [3.393, 0.323, 6.73], [5.915, 8.026, 2.821], [9.02, 5.114, 5.824], [10.222, 2.123, 9.642], [10.462, 8.352, 5.061], [7.104, 1.053, 10.713], [3.672, 8.276, 5.393], [8.059, 7.289, 0.443], [9.146, 3.084, 3.768], [0.639, 5.012, 1.143], [1.407, 10.164, 2.402], [2.493, 4.035, 7.789], [3.806, 4.408, 0.092], [2.878, 5.454, 2.768], [1.304, 10.212, 5.223], [8.603, 6.944, 3.995], [6.565, 0.454, 3.598], [0.495, 9.271, 7.366], [1.146, 5.407, 5.557], [3.79, 5.297, 5.471], [8.167, 3.396, 10.829], [2.826, 2.035, 1.122], [9.583, 10.677, 10.804], [8.798, 5.073, 1.887], [8.323, 1.247, 2.061], [10.118, 0.006, 4.136], [8.004, 7.281, 7.457], [1.62, 7.793, 3.453], [10.547, 6.583, 7.203], [1.613, 0.034, 10.581], [5.682, 3.139, 8.844], [2.58, 7.082, 7.365], [4.725, 10.663, 1.075], [6.978, 2.092, 5.539], [4.864, 8.134, 10.484], [7.264, 9.53, 8.883], [9.824, 0.194, 8.011], [9.58, 5.448, 9.774], [4.697, 0.014, 9.479], [10.822, 5.763, 3.425], [6.017, 10.245, 6.16], [1.048, 1.575, 7.586], [7.088, 5.441, 9.237], [2.258, 2.714, 5.527], [6.142, 5.086, 0.648], [3.823, 3.166, 3.601], [3.058, 2.022, 9.283], [8.486, 9.667, 6.122], [1.6, 5.926, 9.459], [4.718, 2.446, 6.559], [4.418, 5.983, 8.714], [10.784, 4.047, 7.819]], "Ta": [[2.837, 2.148, 7.278], [5.319, 4.724, 9.776], [1.31, 5.582, 7.585], [6.763, 6.785, 3.837], [2.548, 4.378, 4.435], [3.285, 0.763, 10.698], [1.33, 6.605, 1.937], [10.241, 4.002, 2.556], [10.251, 10.29, 6.139], [10.171, 6.389, 5.141], [9.073, 8.866, 0.678], [6.449, 3.238, 7.038], [0.094, 9.181, 3.28], [8.922, 1.709, 0.22], [6.401, 0.748, 1.671], [6.96, 8.817, 7.124], [8.147, 5.374, 0.126], [5.89, 9.64, 10.205], [10.063, 2.229, 7.728]], "Zr": [[8.443, 1.307, 4.202], [3.09, 7.455, 9.595], [4.669, 4.2, 2.041], [5.167, 0.801, 5.257], [0.257, 9.985, 9.32], [4.604, 6.706, 6.616], [2.524, 9.316, 6.676], [8.777, 5.486, 7.874]]}}, "run_times": ["melt and quench on the learned potential PET-MAD-S 1.6 (with VASP's single points, to correct its pressure), 6 runs (98 to 104 atoms): 7,179 to 8,674 s each on 4 vCPUs (AMD EPYC).", "r²SCAN+rVV10 relaxation in VASP, 6 runs (98 to 104 atoms): 604 to 3,086 s each on 16 vCPUs (AMD EPYC, Intel Xeon).", "r²SCAN response to a field in VASP, 4 runs (98 to 104 atoms): 2,945 to 4,206 s each on 16 vCPUs (AMD EPYC).", "r²SCAN+rVV10 force constants in VASP, 4 runs (98 to 104 atoms): 832 to 1,490 s each on 16 vCPUs (AMD EPYC).", "r²SCAN+rVV10 elastic constants in VASP, 5 runs (98 to 104 atoms): 1,104 to 1,936 s each on 16 vCPUs (AMD EPYC, Intel Xeon).", "HSE06 levels in VASP, 4 runs (98 to 104 atoms): 356 to 508 s each on 16 vCPUs (AMD EPYC, Intel Xeon).", "r²SCAN optical spectrum in VASP, 4 runs (98 to 104 atoms): 1,072 to 1,788 s each on 16 vCPUs (AMD EPYC).", "r²SCAN+rVV10 elastic constants in VASP, with no result: 1,376 s on 16 vCPUs (AMD EPYC)."]}